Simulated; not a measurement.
{"formula": "Ti4AuC2", "space_group": "Cmcm", "property": "orbital make-up of the electronic states", "method": {"name": "r²SCAN, with Löwdin's projections of the states", "program": "our DFT code", "known_error": "In our tests on 61 crystals, our DFT code and VASP agreed within 0.05 eV on a centre and 1 point on a share nine times in ten, but another choice of orbitals often changes a share by 10 to 60% of itself, and typically moves a centre by 0.1 eV, or by 0.3 for an early metal's d and 0.7 for a metal's p."}, "notes": ["Our DFT code projects the states on free atoms' orbitals, made orthogonal by Löwdin's method, and our own script averages over energy, so counts and shares are approximate.", "A shell's centre is the mean energy of the middle 80% of its filled states, over all its element's atoms, and its marks are the means around their 10% and 90% points. Its count includes its share of the bonds, so a formally empty shell has one too.", "Energies are from the Fermi level, and states are counted down to −12 eV, or −17 for Ti 3d and C 2p. A shell may have gaps between its marks, so its centre is a mean and needn't be a level. Weight in a distant band can pull a mark far out, and the centre too.", "Densities of states are of both spins, and are converged to about 5%, except beside narrow peaks and in dips. Those at the Fermi level are averaged over about 0.1 eV, so beside a steep edge they take in its tail.", "The rest of the states lies in shells that aren't named, such as most elements' outer s, or in no orbital, as between the atoms. Most metals' empty p shells aren't projected on, so their neighbours' counts and shares take in part of that weight.", "These states are calculated without spin–orbit coupling, which would split Au 5d."], "structure": {"cell": {"a": 3.137, "b": 10.642, "c": 11.204}, "sites": [["Ti", "4a", 0, 0, 0], ["Ti", "4c", 0, 0.4138, 0.25], ["Ti", "8f", 0, 0.2585, 0.6034], ["Au", "4c", 0, 0.1091, 0.25], ["C", "8f", 0, 0.3654, 0.0581]], "relaxed_in": "r²SCAN", "starting_structure": "a calculated one from the Alexandria database"}, "values": {"filled_shells": {"Ti 3d": {"electrons_per_atom": 2.8, "centre_eV": -2.18, "lower_mark_eV": null, "upper_mark_eV": -0.4}, "Au 5d": {"electrons_per_atom": 9.4, "centre_eV": -5.6, "lower_mark_eV": -6.1, "upper_mark_eV": -4.4}, "C 2p": {"electrons_per_atom": 3.4, "centre_eV": -3.16, "lower_mark_eV": -4.8, "upper_mark_eV": -2.1}}, "states_at_the_fermi_level_per_eV_per_atom": 0.5, "mean_states_per_eV_per_atom_in_ranges_from_the_fermi_level": {"−1.5 to 0 eV": 0.65, "−0.3 to 0 eV": 0.55, "0 to 0.3 eV": 0.5, "0 to 1.5 eV": 0.58}, "shares_at_the_fermi_level_percent": {"Ti 3d": 82, "Au 5d": 4, "C 2p": 4, "the rest": 9}, "states_at_the_fermi_level_per_eV_per_atom_of_its_element": {"Ti 3d": 0.72, "Au 5d": 0.15, "C 2p": 0.073}}, "ground_state": {"method": "r²SCAN", "program": "our DFT code", "energy_above_hull_meV_per_atom": 60, "magnetic_order": "none"}, "notes_on_the_results": {"notes": ["Part of Ti 3d lies far down, among the s bands, which pull its lower mark down to −6.4 eV, so that isn't given as a value.", "Within 1.5 eV of the Fermi level the density of states, per eV and atom and averaged over about 0.1 eV, is highest (0.99) at −0.70 eV. It stays above half of that from −1.18 to +0.03 eV. Within 1.5 eV of the Fermi level it is lowest (0.15) at the lower end of that range."]}, "run_times": {"this_property": ["Our DFT code, r²SCAN single point with density of states (14 atoms, 576 k-points, 2,904-point k-mesh for the density of states): 69 s on 16 vCPUs (Intel Xeon)."]}}